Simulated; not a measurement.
{"formula": "BaAu5Si2", "space_group": "Pnma", "property": "relaxed structure and formation energy", "method": {"name": "r²SCAN", "program": "our DFT code", "known_error": "On alloys and other crystals with few anions or none in our tests, it missed measured formation enthalpies by 0.05 eV per atom and volumes by 1.5% on average. Its competing phases and elements may have used one too. Put on one zero, their energies agreed within 0.13 meV per atom in nine of ten, but about one magnetic run in fifty ended in another state."}, "notes": ["The values with spin–orbit coupling rest on a further run, with no atom moved. All the others leave it out. In our tests on six compounds, our DFT code and VASP differed by 0.01 eV per atom on average in the coupling's effect on the formation energy.", "The hull is built from a list of measured and predicted phases of these elements, in the same method. Most of those were relaxed by a learned potential and then loosely by DFT, which in a few left the potential's cell as it was.", "In our tests the cohesive energies of 22 transition metals missed by 0.4 eV per atom on average, and a compound carries its elements' errors in proportion.", "The states at the Fermi level are averaged over about 0.1 eV.", "A label such as Au1 counts that element's sites, in the structure's order.", "The formation energy is relative to bcc Ba, fcc Au and diamond Si."], "values": {"formation_energy_eV_per_atom": -0.442, "energy_above_hull_meV_per_atom": 0, "cohesive_energy_eV_per_atom": 4.0, "band_gap_eV": 0.0, "states_at_fermi_level_per_eV_per_atom": 0.28, "unenhanced_sommerfeld_coefficient_mJ_per_K2_per_mol_of_atoms": 0.66, "density_g_per_cm3": 11.68, "volume_Å3_per_atom": 20.95, "magnetic_order": "none", "formation_energy_with_spin_orbit_eV_per_atom": -0.454, "band_gap_with_spin_orbit_eV": 0.0, "states_at_fermi_level_with_spin_orbit_per_eV_per_atom": 0.28, "dimensions_of_bonding": 3, "is_polar": false, "nearest_neighbours_Å": {"Au–Si": 2.42, "Ba–Au": 3.44}, "neighbours": {"Ba": "14 Au at 3.44 to 3.64 Å and 2 Si at 3.58 and 3.72 Å [2 more Si at 3.90 Å]", "Au1": "3 Si (1 at 2.42, 1 at 2.49 and 1 at 3.07 Å, the nearest two 76° apart), 6 Au (2 at 2.85, 2 at 3.10 and 2 at 3.31 Å) and 2 Ba at 3.54 Å", "Au2": "3 Si (1 at 2.43, 1 at 2.55 and 1 at 2.93 Å), 4 Au at 2.84 to 2.93 Å and 3 Ba (1 at 3.60, 1 at 3.61 and 1 at 3.64 Å) [1 more Au at 3.31 Å]", "Au3": "2 Si at 2.42 and 2.62 Å, 5 Au at 2.85 to 3.10 Å and 3 Ba (1 at 3.44, 1 at 3.53 and 1 at 3.58 Å)", "Si1": "8 Au (5 at 2.43 to 2.62 and 3 at 2.93 to 3.07 Å) and 1 Si at 3.04 Å", "Si2": "5 Au (3 at 2.42 and 2 at 2.55 Å), 1 Si at 3.04 Å and 2 Ba at 3.58 and 3.72 Å [2 more Ba at 3.90 Å]"}, "lowest_mixture_of_other_formulas": [{"formula": "BaAu3Si", "space_group": "P4/nmm", "share_of_atoms": 0.625, "formation_energy_eV_per_atom": -0.612, "structure_is_from": "OQMD"}, {"formula": "Au4Si", "space_group": "I-42m", "share_of_atoms": 0.312, "formation_energy_eV_per_atom": -0.019, "structure_is_from": "OQMD"}, {"formula": "Si", "share_of_atoms": 0.062}], "energy_above_that_mixture_meV_per_atom": -54}, "structure": {"cell": {"a": 8.974, "b": 6.929, "c": 10.781}, "sites": [["Ba", "4c", 0.2076, 0.25, 0.1007], ["Au", "4c", 0.3395, 0.25, 0.6579], ["Au", "8d", 0.0808, 0.0451, 0.3898], ["Au", "8d", 0.1108, 0.0374, 0.8243], ["Si", "4c", 0.064, 0.25, 0.6276], ["Si", "4c", 0.3112, 0.25, 0.4345]], "relaxed_in": "r²SCAN", "before_relaxation": {"source": "a calculated one from the Materials Cloud three-dimensional crystals database, as copied in the data set Massive Atomic Diversity", "space_group": "Pnma", "cell": {"a": 8.914, "b": 6.903, "c": 10.351}, "sites": [["Ba", "4c", 0.2143, 0.25, 0.1037], ["Au", "4c", 0.3364, 0.25, 0.6772], ["Au", "8d", 0.0893, 0.044, 0.3915], ["Au", "8d", 0.104, 0.0351, 0.8253], ["Si", "4c", 0.0654, 0.25, 0.6159], ["Si", "4c", 0.3217, 0.25, 0.444]]}}, "notes_on_the_results": {"notes": ["DFT reaches this structure both by itself and after a learned potential has taken the relaxation's first steps. No distortion of lower symmetry was looked for, except any that an order of spins or orbitals brings, so the crystal may be unstable against one.", "Learned potentials relaxed some other structures of this formula and put them higher, and DFT didn't calculate them. The nearest is in space group Immm, and is estimated to lie about 65 meV per atom higher.", "The relaxed crystal is itself among the listed phases, one built by analogy with a form of BaAu₅Ge₂.", "No lower state came from starting with parallel spins."]}, "run_times": {"relaxation_and_ground_state": ["The learned potential PET-MAD, first guess at the structure, which DFT may not use (32 atoms): 21 s on 4 vCPUs (AMD EPYC).", "Our DFT code, r²SCAN single point, 5 runs (32 atoms): from 19 s (54 k-points, spin-polarised, light settings) to 60 s (144 k-points) on 16 vCPUs, summing to 3.1 min.", "Our DFT code, r²SCAN single point (32 atoms, 16 k-points, spin-polarised): 79 s on 4 vCPUs (Intel Xeon 6975P-C).", "Our DFT code, r²SCAN relaxation, 2 runs (32 atoms, 72 k-points): 30 s (5 steps) and 57 s (8 steps) on 16 vCPUs (AMD EPYC).", "Our DFT code, r²SCAN relaxation (32 atoms, 24 k-points, 7 steps): 2.9 min on 4 vCPUs (Intel Xeon Platinum 8375C).", "Our DFT code, r²SCAN single point with band energies (32 atoms, 72 k-points, bands at 93 k-points): 67 s on 16 vCPUs (AMD EPYC).", "Our DFT code, r²SCAN single point with density of states (32 atoms, 32 k-points, 256-point k-mesh for the density of states): 49 s on 16 vCPUs (AMD EPYC).", "Our DFT code, r²SCAN+SOC single point with density of states (32 atoms, 32 k-points, 256-point k-mesh for the density of states): 3.0 min on 16 vCPUs (AMD EPYC).", "Together these used 2.8 vCPU-hours."]}}